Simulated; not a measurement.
{"formula": "AuV2S4", "space_group": "Imm2", "property": "band gap and magnetic moments under pressure", "method": {"name": "r²SCAN, from cells of slightly less and more volume with the shape and atoms relaxed, at 0 K", "program": "dft", "known_error": "In our tests of r²SCAN on nine mostly stiff crystals without moments, the gap's dE/d ln V was on average 1.0 eV from the measured one and its dE/dP 7 meV per GPa, though a soft crystal's error per GPa can be many times that, and those tests say nothing of a magnet's slopes."}, "notes": ["The slopes leave out spin–orbit coupling, which can change them.", "The remaining notes are on the crystal's structure and ground state.", "r²SCAN can choose the wrong magnetic order, or give one to a crystal that really has none."], "caution": "Some of these results are doubtful; see the notes after them.", "structure": {"cell": {"a": 3.229, "b": 14.921, "c": 5.631}, "sites": [["Au", "2a", 0, 0, 0], ["V", "4d", 0, 0.2499, 0.3329], ["S", "4d", 0, 0.1535, 1.0008], ["S", "4d", 0, 0.3463, 1.0007]], "relaxed_in": "r²SCAN", "starting_structure": "a calculated one, made by putting other elements into a structure from the Materials Project or the Crystallography Open Database and relaxing it with the learned potential PET-OMat"}, "values": {"gap_slope_with_pressure_meV_per_GPa": -2.8, "gap_slope_with_log_volume_eV": 0.16, "least_direct_gap_slope_with_log_volume_eV": 2.44, "log_moment_slope_with_log_volume": 3.35, "hydrostatic_bulk_modulus_GPa": 57.7}, "ground_state": {"method": "r²SCAN", "program": "dft", "energy_above_hull_meV_per_atom": 27, "band_gap_eV": 0.29, "band_gap_with_spin_orbit_eV": 0.27, "magnetic_order": "antiferromagnetic"}, "notes_on_the_results": {"notes": ["With 1% less and more volume (steps of 0.01 in ln V), and the shape and atoms relaxed, in the same magnetic order, the pressure changes by +0.59 and −0.56 GPa, which is a bulk modulus of 57.7 GPa. Each 1% of volume changes a by 0.35%, b by 0.23% and c by 0.42%.", "The r²SCAN gap changes by −2 meV when squeezed and by +1 meV when stretched, so dE/d ln V is 0.16 eV and dE/dP is −2.8 meV per GPa.", "The least direct gap changes by −24 meV when squeezed and by +25 meV when stretched, so its dE/d ln V is 2.44 eV and its dE/dP is −42.2 meV per GPa.", "The integral of the spin density's size, which is 0.36 μB per atom, changes by −3.37% when squeezed and by +3.32% when stretched, so d ln m/d ln V is 3.35.", "A slope of under 1 eV in the volume is within the method's error, so even its sign is unsure.", "The remaining notes are on the crystal's structure and ground state.", "In its magnetic order, a distortion shifts atoms by up to 0.02 Å, which is averaged out in the structure that is given.", "The ground state's band edges weren't searched for again with spin–orbit coupling, so its gap with that may be too wide.", "Calculated moments can open a gap as narrow as this crystal's in one that is really a metal, as r²SCAN's do in TaSe₂, though a real gap may also be wider."]}, "run_times": {"this_property": ["r²SCAN relaxation in a fixed cell, 6 runs (28 atoms, 84 k-points, spin-polarised): from 43 s (1 step) to 2.4 min (5 steps) on 16 vCPUs (AMD EPYC), summing to 11 min.", "r²SCAN single point with band energies, 3 runs (28 atoms, 84 k-points, spin-polarised): from 1.8 min (bands at 78 k-points) to 2.2 min (bands at 79 k-points) on 16 vCPUs (AMD EPYC), summing to 6.3 min.", "Together these used 4.5 vCPU-hours."]}}